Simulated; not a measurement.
{"material": "amorphous Al₀.₉Hf₀.₁O₁.₃₃N₀.₁₅ on GaN", "family": "amorphous insulators on GaN and silicon carbide", "design": {"channel": "GaN", "host": "Al", "guest": "Hf", "share": 0.1, "nitrogen": 0.1}, "what": "one cell of amorphous Al₀.₉Hf₀.₁O₁.₃₃N₀.₁₅", "formula": "Al45Hf5N7O67", "method": "Quenched from the melt with the learned potential PET-MAD, which also gave the vibrations, and relaxed with its cell in r²SCAN (our DFT code). The gap with vibrations is from one snapshot, so its difference from the gap at rest is noisy. A gap is at Γ. It passes over one filled level for every 20 anions, and up to as many empty ones that are spread over fewer than ten atoms. The optical permittivity is from r²SCAN in VASP.", "check_against_measurements": {"summary": "Barriers for holes were compared with 18 photoemission values from three groups, mostly of simple oxides on GaN. A change of insulator within one group's values was 0.63 eV off, against 1.03 eV for predicting no change, but among the metal oxides alone it was hardly better than predicting no change. Barriers for electrons failed the same check (1.6 eV off, no better than no change), and oxynitrides, the interface's own dipole and the other properties are unchecked.", "properties": {"barrier for holes": {"bar": "missed, with an error in a change of 0.63 eV, where 0.5 was allowed and predicting no change gives 1.03", "least_change_taken_as_resolved": "0.65 eV"}}, "failed": {"barrier for electrons": "an error in a change of 1.63 eV, against a bar of 0.50 and 1.60 for predicting no change"}}, "known_limit": "Against 12 measured cases on GaN and SiC, ten of this method's conduction edges were within about 0.8 eV, as often high as low. MgO's was about 3 eV too low, and that of an oxide of Al and Ti 1.5 eV too high. So a change in the barrier for electrons between insulators was no better than predicting none.", "caveats": ["By our own rule, a cell is partly crystallised if its cations' strongest Bragg peak is over half a perfect crystal's. Glassy ones have 0.15 to 0.4 of it, and some lie between.", "The hybrid's gaps of these glasses can miss those of real films by about 2 eV either way. Silica's is 9.9 eV against a measured 8.9 (Afanas'ev and Stesmans, 2000), and MgO's barriers on GaN are 2.3 eV for holes and 0.1 for electrons, against a measured 1.2 and 2.8 (Supardan and colleagues, 2019)."], "quench_ps": 13.8, "partly_crystallised": false, "gap_ev": {"r2scan": 4.106, "hse06": 5.09, "dielectric_dependent_pbe0": 6.714, "dielectric_dependent_pbe0_with_vibrations": 6.268}, "cations": {"Al": {"anions_around": 4.489, "median_bond_angstrom": 1.819}, "Hf": {"anions_around": 5.6, "median_bond_angstrom": 2.088}}, "largest_force_left_ev_angstrom": 0.015, "structure_from_learned_potential": {"lattice_angstrom": [[11.511, 0.0, 0.0], [0.0, 11.511, 0.0], [0.0, 0.0, 11.511]], "sites_fractional": [["Al", 0.1647, 0.5884, 0.2534], ["Al", 0.8535, 0.8819, 0.3524], ["O", 0.6668, 0.1381, 0.4886], ["Al", 0.6624, 0.45, 0.4709], ["N", 0.6708, 0.5861, 0.3925], ["O", 0.8381, 0.2422, 0.5826], ["O", 0.8538, 0.9757, 0.0627], ["Al", 0.8581, 0.8241, 0.0974], ["Al", 0.6171, 0.1764, 0.7829], ["O", 0.5132, 0.7706, 0.4981], ["Al", 0.5557, 0.6036, 0.2892], ["O", 0.7524, 0.3535, 0.3766], ["Al", 0.7011, 0.2595, 0.0204], ["O", 0.0937, 0.6048, 0.6934], ["N", 0.3124, 0.1616, 0.5551], ["O", 0.1326, 0.5633, 0.3999], ["Al", 0.7938, 0.6168, 0.6299], ["Hf", 0.5019, 0.465, 0.9163], ["O", 0.6185, 0.3798, 0.9911], ["Al", 0.9453, 0.3477, 0.9089], ["O", 0.4371, 0.5575, 0.0523], ["O", 0.8076, 0.79, 0.2368], ["O", 0.7735, 0.5075, 0.15], ["O", 0.6573, 0.9574, 0.5933], ["Hf", 0.8054, 0.0523, 0.9071], ["Al", 0.1546, 0.41, 0.4652], ["O", 0.3091, 0.1095, 0.319], ["O", 0.8962, 0.9932, 0.5708], ["Al", 0.1492, 0.8374, 0.3271], ["O", 0.9183, 0.3953, 0.7596], ["O", 0.0093, 0.8907, 0.355], ["Al", 0.1203, 0.7263, 0.062], ["Al", 0.703, 0.6131, 0.0607], ["O", 0.2611, 0.8851, 0.4115], ["O", 0.5667, 0.1032, 0.2643], ["Al", 0.1591, 0.1838, 0.5861], ["O", 0.0506, 0.0953, 0.2129], ["O", 0.2578, 0.7496, 0.8086], ["Al", 0.3116, 0.2505, 0.4054], ["Al", 0.2334, 0.7996, 0.6681], ["O", 0.4439, 0.9903, 0.4713], ["O", 0.1561, 0.2893, 0.3628], ["O", 0.8401, 0.2449, 0.9556], ["Al", 0.7902, 0.3473, 0.6839], ["O", 0.0774, 0.2829, 0.8819], ["Al", 0.6526, 0.8158, 0.5427], ["O", 0.9084, 0.5874, 0.3163], ["Al", 0.061, 0.4414, 0.6881], ["O", 0.311, 0.9305, 0.638], ["O", 0.754, 0.4732, 0.5976], ["N", 0.8123, 0.7093, 0.0001], ["O", 0.8323, 0.0273, 0.3288], ["Hf", 0.7141, 0.7433, 0.836], ["Al", 0.1054, 0.1395, 0.854], ["O", 0.7265, 0.9081, 0.8623], ["Al", 0.9194, 0.6248, 0.9153], ["O", 0.0573, 0.5933, 0.143], ["O", 0.9838, 0.0453, 0.8967], ["O", 0.5051, 0.1125, 0.6967], ["Al", 0.2763, 0.3493, 0.8318], ["Al", 0.3947, 0.4423, 0.3172], ["Al", 0.3476, 0.0773, 0.7081], ["O", 0.3431, 0.9925, 0.8545], ["Al", 0.3225, 0.1085, 0.9573], ["O", 0.9917, 0.3633, 0.1823], ["Al", 0.4368, 0.6331, 0.5221], ["Al", 0.0485, 0.251, 0.2587], ["O", 0.4075, 0.2916, 0.289], ["O", 0.2872, 0.1931, 0.8197], ["O", 0.715, 0.2665, 0.1733], ["O", 0.5473, 0.4554, 0.2447], ["O", 0.1544, 0.3342, 0.6197], ["O", 0.7541, 0.117, 0.7433], ["O", 0.313, 0.7196, 0.564], ["N", 0.9925, 0.4283, 0.5152], ["O", 0.3346, 0.3878, 0.9704], ["O", 0.1924, 0.7374, 0.2263], ["O", 0.5518, 0.3563, 0.5093], ["O", 0.7673, 0.7982, 0.4425], ["O", 0.1844, 0.8698, 0.0129], ["Hf", 0.0505, 0.993, 0.0584], ["Al", 0.5487, 0.0597, 0.5521], ["O", 0.5951, 0.6808, 0.1584], ["Al", 0.2786, 0.0387, 0.4502], ["Al", 0.0423, 0.9878, 0.6039], ["Al", 0.693, 0.407, 0.2358], ["O", 0.052, 0.6933, 0.9147], ["O", 0.1794, 0.4651, 0.8077], ["O", 0.4252, 0.5925, 0.3702], ["Al", 0.9942, 0.0611, 0.3639], ["Al", 0.9373, 0.4976, 0.1456], ["O", 0.6413, 0.3254, 0.7371], ["O", 0.0796, 0.8389, 0.6486], ["O", 0.1737, 0.098, 0.9893], ["O", 0.2271, 0.6177, 0.997], ["O", 0.6826, 0.7192, 0.657], ["O", 0.9364, 0.2121, 0.3632], ["O", 0.643, 0.1452, 0.9335], ["O", 0.2763, 0.4901, 0.2137], ["O", 0.9281, 0.4841, 0.9803], ["Al", 0.4988, 0.6945, 0.033], ["Al", 0.9904, 0.7125, 0.6754], ["O", 0.0092, 0.8295, 0.1155], ["O", 0.4212, 0.3846, 0.772], ["Al", 0.3069, 0.8548, 0.9187], ["N", 0.6044, 0.6247, 0.9245], ["Al", 0.8915, 0.3193, 0.4615], ["O", 0.4272, 0.8134, 0.9949], ["Al", 0.7851, 0.6733, 0.3405], ["Al", 0.4249, 0.1515, 0.2228], ["Al", 0.3836, 0.855, 0.509], ["Al", 0.778, 0.0828, 0.5942], ["N", 0.8653, 0.662, 0.7682], ["O", 0.5004, 0.5477, 0.6252], ["O", 0.9179, 0.6642, 0.5447], ["O", 0.1067, 0.0931, 0.7055], ["O", 0.3109, 0.4067, 0.4494], ["Al", 0.5104, 0.3988, 0.6467], ["N", 0.1078, 0.067, 0.4797], ["Al", 0.172, 0.6181, 0.8458], ["O", 0.4028, 0.1373, 0.0761], ["Al", 0.2971, 0.502, 0.0631], ["Al", 0.9838, 0.5656, 0.4439], ["Hf", 0.7108, 0.1561, 0.32]]}, "structure_after_r2scan": {"lattice_angstrom": [[11.571, -0.104, -0.308], [-0.104, 11.846, -0.194], [-0.308, -0.194, 10.867]], "sites_fractional": [["Al", 0.1836, 0.5809, 0.2645], ["Al", 0.8488, 0.8979, 0.3917], ["O", 0.6641, 0.1442, 0.4919], ["Al", 0.6668, 0.4386, 0.469], ["N", 0.6942, 0.5896, 0.4325], ["O", 0.847, 0.2346, 0.5968], ["O", 0.8818, 0.9539, 0.0683], ["Al", 0.8826, 0.8145, 0.121], ["Al", 0.627, 0.1569, 0.784], ["O", 0.4931, 0.7874, 0.498], ["Al", 0.5771, 0.604, 0.3121], ["O", 0.7499, 0.3381, 0.3906], ["Al", 0.712, 0.264, 0.9869], ["O", 0.0836, 0.6076, 0.6866], ["N", 0.305, 0.1666, 0.5484], ["O", 0.1393, 0.547, 0.4102], ["Al", 0.7642, 0.6111, 0.6067], ["Hf", 0.4992, 0.4585, 0.9041], ["O", 0.6067, 0.3731, 0.0111], ["Al", 0.9681, 0.3481, 0.9406], ["O", 0.4471, 0.5525, 0.0506], ["O", 0.832, 0.7856, 0.2636], ["O", 0.7702, 0.4983, 0.1407], ["O", 0.651, 0.9613, 0.5843], ["Hf", 0.8086, 0.0399, 0.9207], ["Al", 0.1535, 0.4053, 0.4763], ["O", 0.2972, 0.1228, 0.298], ["O", 0.8863, 0.9868, 0.5484], ["Al", 0.1244, 0.8352, 0.302], ["O", 0.9337, 0.3906, 0.7745], ["O", 0.0042, 0.8986, 0.3737], ["Al", 0.1394, 0.7174, 0.0728], ["Al", 0.714, 0.6167, 0.068], ["O", 0.2419, 0.9055, 0.3784], ["O", 0.5626, 0.116, 0.2656], ["Al", 0.155, 0.1832, 0.5902], ["O", 0.0473, 0.1011, 0.2006], ["O", 0.2561, 0.7556, 0.8003], ["Al", 0.3031, 0.2519, 0.4004], ["Al", 0.2224, 0.8124, 0.657], ["O", 0.4301, 0.9993, 0.4537], ["O", 0.1549, 0.2993, 0.3548], ["O", 0.8575, 0.2419, 0.9542], ["Al", 0.799, 0.3409, 0.7072], ["O", 0.0995, 0.284, 0.8939], ["Al", 0.6375, 0.8196, 0.5489], ["O", 0.9116, 0.57, 0.306], ["Al", 0.0549, 0.4432, 0.6946], ["O", 0.2964, 0.941, 0.624], ["O", 0.7466, 0.4585, 0.6183], ["N", 0.8265, 0.7065, 0.0103], ["O", 0.8249, 0.0304, 0.321], ["Hf", 0.7152, 0.7373, 0.8396], ["Al", 0.1, 0.1395, 0.8576], ["O", 0.7288, 0.8984, 0.8678], ["Al", 0.9231, 0.6239, 0.9111], ["O", 0.0705, 0.5846, 0.1486], ["O", 0.9848, 0.0449, 0.899], ["O", 0.5062, 0.1086, 0.6908], ["Al", 0.2567, 0.3433, 0.8225], ["Al", 0.42, 0.4405, 0.3406], ["Al", 0.3497, 0.081, 0.6974], ["O", 0.3502, 0.9888, 0.8549], ["Al", 0.3263, 0.1098, 0.949], ["O", 0.9962, 0.3571, 0.143], ["Al", 0.4147, 0.6593, 0.5247], ["Al", 0.0429, 0.2543, 0.2429], ["O", 0.4091, 0.2967, 0.2993], ["O", 0.2885, 0.1883, 0.8114], ["O", 0.7228, 0.2613, 0.1572], ["O", 0.5623, 0.4575, 0.2625], ["O", 0.1564, 0.3301, 0.6376], ["O", 0.7603, 0.0946, 0.7475], ["O", 0.2871, 0.7403, 0.5344], ["N", 0.9944, 0.4229, 0.5213], ["O", 0.3377, 0.39, 0.9629], ["O", 0.2083, 0.7247, 0.2428], ["O", 0.5252, 0.4023, 0.4944], ["O", 0.7555, 0.8034, 0.4584], ["O", 0.1969, 0.8639, 0.0191], ["Hf", 0.0668, 0.984, 0.0557], ["Al", 0.5465, 0.0591, 0.5368], ["O", 0.6088, 0.676, 0.1744], ["Al", 0.2616, 0.0492, 0.4293], ["Al", 0.0377, 0.9855, 0.584], ["Al", 0.6644, 0.3966, 0.1711], ["O", 0.0572, 0.6925, 0.9195], ["O", 0.1767, 0.4736, 0.8107], ["O", 0.4399, 0.5935, 0.379], ["Al", 0.9842, 0.0683, 0.3471], ["Al", 0.9394, 0.5002, 0.1506], ["O", 0.677, 0.3012, 0.794], ["O", 0.0676, 0.8408, 0.6401], ["O", 0.1822, 0.0899, 0.9885], ["O", 0.2412, 0.6209, 0.0001], ["O", 0.6597, 0.7144, 0.6582], ["O", 0.9327, 0.2195, 0.3492], ["O", 0.6545, 0.1282, 0.9427], ["O", 0.2923, 0.4866, 0.2226], ["O", 0.9279, 0.4912, 0.9797], ["Al", 0.5079, 0.6866, 0.0368], ["Al", 0.9807, 0.7122, 0.6664], ["O", 0.0393, 0.8262, 0.1504], ["O", 0.4075, 0.3789, 0.7525], ["Al", 0.3178, 0.8553, 0.9217], ["N", 0.6105, 0.6165, 0.9255], ["Al", 0.8896, 0.3123, 0.4696], ["O", 0.4388, 0.8033, 0.9961], ["Al", 0.8117, 0.6758, 0.3712], ["Al", 0.424, 0.1628, 0.2203], ["Al", 0.3628, 0.8701, 0.484], ["Al", 0.7776, 0.0815, 0.5905], ["N", 0.8579, 0.6626, 0.7556], ["O", 0.4324, 0.5722, 0.6444], ["O", 0.912, 0.6618, 0.5192], ["O", 0.0952, 0.0913, 0.7023], ["O", 0.3121, 0.4051, 0.4777], ["Al", 0.4222, 0.43, 0.604], ["N", 0.0988, 0.08, 0.4694], ["Al", 0.1752, 0.6248, 0.8407], ["O", 0.4146, 0.1601, 0.0644], ["Al", 0.3067, 0.5019, 0.0639], ["Al", 0.9915, 0.5532, 0.4433], ["Hf", 0.7138, 0.1662, 0.3126]]}, "run_times": ["r²SCAN and HSE06 on the channel's crystal in our DFT code (4 atoms): 11 s on 16 vCPUs (Intel Xeon).", "melt, quench and vibrations of the glass with PET-MAD, 6 runs (124 atoms): 1,663 to 3,257 s each on 4 vCPUs (AMD EPYC, Intel Xeon).", "r²SCAN relaxation of the glass in our DFT code, 6 runs (124 atoms): 115 to 425 s each on 16 vCPUs (AMD EPYC, Intel Xeon).", "levels of the glass in our DFT code, once with HSE06 and twice with dielectric-dependent PBE0, 6 runs (124 atoms): 215 to 1,347 s each on 16 vCPUs (AMD EPYC, Intel Xeon).", "melt and quench of the insulator on the channel with PET-MAD, 10 runs (303 atoms): 1,576 to 2,410 s each on 16 vCPUs (AMD EPYC).", "r²SCAN relaxation of the stack in our DFT code, 10 runs (393 atoms): 357 to 1,080 s each on 16 vCPUs (AMD EPYC, Intel Xeon)."]}